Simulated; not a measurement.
{"property": "migration barrier of a dopant or an impurity", "host": "ZrN", "host_structure": "rock-salt", "guest": "As", "defect": "As on a site of N, paired with a vacancy of N", "definition": "The highest point of the lowest path that was found on which the guest can travel without end in at least one direction, counted from the defect's lowest form (a form is a relaxed local minimum). As for diffusion in equilibrium, the path needn't pass through that form, though a guest that starts there has to get out of it first. Only paths on which the vacancy stays within 4.6 Å of the guest's site count, so the path has any way that the vacancy needs round the guest as well as their exchange. At most one host atom may be on a site of another element, and it has to stay near the guest. It leaves out the energy to form the vacancy.", "method": "Plane-wave PAW DFT in our DFT code, on the host's r²SCAN lattice, with the supercell fixed and all atoms free. Forms were relaxed from many starts and joined by climbing-image elastic bands, in r²SCAN at 420 eV, in 128 sites with 2×2×2 k-points. In all it took 36 relaxations and 33 bands in r²SCAN. r²SCAN's barrier is from single points on the deciding structures, at 520 eV with 4×4×4 k-points. It has no spin polarisation. There is no zero-point, thermal, spin–orbit or added dispersion term.", "known_errors": "r²SCAN missed 10 measured activation energies of solutes in Cu and Al by 0.23 eV on average (at worst 0.56 too low). No other host was checked. The search can miss a lower form or path. A second one, with other random starts and twice the effort, moved 3 of 97 barriers by over 0.1 eV. VASP, on the same structures, came within 0.02 eV of 18 r²SCAN barriers of closed-shell defects in hosts with a gap, on average, and 0.11 at worst.", "migration_barrier_eV": {"r2SCAN": 3.61}, "r2SCAN_barrier_is_for_travel": "in all three dimensions", "highest_hop_in_which_the_guest_moves": {"top_over_the_lowest_form_eV": {"r2SCAN": 3.61}, "top_over_its_own_lower_end_in_r2SCAN_as_relaxed_eV": 3.67}, "directions": {"about": "These are r²SCAN's as relaxed, and those by extent count from form A. Directions and planes are in the conventional cell, and stand for their equivalents, which together may span more dimensions than one path does. All but the lowest had a lighter search, and so are upper bounds.", "r2SCAN_barriers_by_extent_of_travel_eV": {"in all three dimensions": 3.7}}, "path": {"about": "Structures and energies here are r²SCAN's as relaxed, before the final single points, and energies count from form A. A letter stands for all of a form's copies by symmetry, and a hop may be taken either way. Up to five of the lowest forms are listed, with those on the path. Other atoms than those named may lie well off their sites.", "forms": {"A": {"r2SCAN_energy_eV": 0.0, "is": "As on a site of N, with a site of N empty 4.6 Å from its own. Nearest to the guest are 6 Zr at 2.48 to 2.51 Å."}, "B": {"r2SCAN_energy_eV": 0.03, "is": "As on a site of N, with a site of N empty 3.2 Å from its own. Nearest to the guest are 6 Zr at 2.47 to 2.49 Å."}, "C": {"r2SCAN_energy_eV": 3.16, "is": "As on a site of N, with a site of N empty 3.2 Å from its own. Nearest to the guest are 6 Zr at 2.45 to 2.51 Å."}, "D": {"r2SCAN_energy_eV": 3.38, "is": "As on a site of N, with a site of N empty 4.6 Å from its own. Nearest to the guest are 6 Zr at 2.44 to 2.51 Å."}}, "hops": [{"hop": 1, "between": ["B", "C"], "largest_moves": "N by 1.8 Å", "r2SCAN_energies_along_it_eV": [0.03, 0.5, 1.66, 2.86, 3.37, 3.16]}, {"hop": 2, "between": ["B", "B"], "largest_moves": "As by 3.1 Å", "r2SCAN_energies_along_it_eV": [0.03, 0.52, 1.77, 3.09, 3.7, 3.09, 1.76, 0.51, 0.05], "is_the_highest": true}], "a_sequence_of_hops_that_repeats": [1, 1, 2], "at_the_highest_saddle": "Nearest to the guest are 2 Zr at 2.27 Å and 4 Zr at 2.74 Å.", "r2SCAN_top_of_the_lowest_path_found_that_passes_through_A_as_relaxed_eV": 3.86}, "r2SCAN_as_relaxed_by_sites_in_the_supercell_eV": {"128": 3.71}, "structures": {"about": "The cells are the host's r²SCAN ones. The atoms are those within 4.5 Å of the guest, in Å from it, as r²SCAN relaxed them. The saddle needn't lie beside the lowest form.", "space_group": "Fm-3m (225)", "conventional_cell_ang": [[4.586, 0.0, 0.0], [0.0, 4.586, 0.0], [0.0, 0.0, 4.586]], "supercell_ang": [[0.0, 9.172, 9.172], [9.172, 0.0, 9.172], [9.172, 9.172, 0.0]], "lowest_form": ["As 0.00 0.00 0.00", "Zr 0.00 0.00 2.48", "Zr 0.00 2.48 -0.02", "Zr 2.48 0.00 -0.02", "Zr -2.49 0.01 -0.02", "Zr 0.01 -2.49 -0.01", "Zr 0.01 0.01 -2.51", "N 0.00 -2.33 2.28", "N -2.33 0.00 2.28", "N 2.33 0.00 2.28", "N 0.00 2.33 2.28", "N -2.31 -2.31 -0.03", "N 2.32 2.32 -0.03", "N 2.32 -2.32 -0.03", "N -2.32 2.32 -0.03", "N 0.00 -2.32 -2.34", "N -2.32 0.00 -2.34", "N 2.33 0.00 -2.34", "N 0.00 2.33 -2.34", "Zr -2.28 -2.28 2.27", "Zr 2.29 -2.29 2.26", "Zr 2.29 2.29 2.27", "Zr -2.29 2.29 2.26", "Zr -2.28 -2.28 -2.32", "Zr 2.29 -2.28 -2.32", "Zr -2.28 2.29 -2.32", "Zr 2.29 2.29 -2.32"], "highest_saddle": ["As 0.00 0.00 0.00", "Zr -1.61 1.61 0.00", "Zr 1.61 -1.61 0.00", "Zr -1.12 -1.12 -2.24", "Zr 1.12 1.12 2.24", "Zr -1.11 -1.11 2.24", "Zr 1.11 1.11 -2.25", "N -1.24 1.24 2.36", "N 1.24 -1.24 2.36", "N 1.24 -1.24 -2.36", "N -1.24 1.24 -2.37", "Zr 3.47 1.14 0.00", "Zr 1.14 3.47 0.00", "Zr -1.14 -3.47 0.00", "Zr -3.47 -1.14 0.00", "N -1.16 3.66 0.00", "N 3.66 -1.16 0.00", "N -3.66 1.16 0.00", "N 1.16 -3.66 0.00", "N -3.45 -1.13 2.29", "N -1.13 -3.45 2.29", "N 1.12 3.45 2.30", "N 3.45 1.12 2.30", "N 3.45 1.13 -2.30", "N 1.13 3.45 -2.30", "N -1.12 -3.45 -2.30", "N -3.45 -1.12 -2.30", "Zr 3.48 -1.16 2.30", "Zr -1.16 3.48 2.30", "Zr 1.16 -3.48 -2.31", "Zr -3.48 1.16 -2.31", "Zr 1.16 -3.48 2.31", "Zr -3.48 1.16 2.31", "Zr 3.48 -1.16 -2.31", "Zr -1.16 3.48 -2.31"]}, "warnings_in_any_run_including_those_set_aside": {"cutoff_below_recommended": "The cutoff of 420 eV is below the recommended 500 eV.", "neb_end_point": "The last end point has a residual force of 0.132 eV/Å, so the barrier from this end point is underestimated."}, "run_times": ["a stretch of the search, which is many r²SCAN relaxations and elastic bands, in our DFT code, 5 runs (127 atoms): 931 to 6,874 s each on 16 vCPUs (AMD EPYC).", "r²SCAN single point, at the higher cutoff and on the finer mesh, in our DFT code, 3 runs (127 atoms): 341 to 411 s each on 16 vCPUs (AMD EPYC)."]}